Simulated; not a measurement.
{"material": "amorphous As₃₁Te₅₀Se₁₉", "nominal_atomic_percent": {"As": 31.0, "Se": 19.0, "Te": 50.0}, "how_its_cells_were_made": "A learned potential (a NEP) cooled 6 melts of about 100 atoms (starting temperature 1200 K) at 0.7 K/ps, under 0.3 GPa, and another, PET-MAD, annealed them. VASP, in r²SCAN+rVV10 without spin, then relaxed each glass's atoms and volume at 0 K. The melts were cooled under a load, which was chosen to bring six trial glasses near their measured densities. So fast a quench leaves more disorder than a real glass has, and the composition may really crystallise or unmix.", "cell": "Number 3 of 6. One cell's values scatter about the glass's.", "atoms_in_the_cell": {"As": 30, "Se": 19, "Te": 49}, "structure": {"method": "A learned potential's quench, last relaxed in r²SCAN+rVV10 by our DFT code.", "cubic_cell_side_angstrom": 14.692, "positions_angstrom": {"As": [[5.49, 12.33, 1.64], [7.16, 0.91, 9.98], [13.55, 2.45, 0.93], [11.17, 5.48, 12.67], [12.14, 4.05, 4.61], [0.33, 11.83, 10.61], [10.33, 14.11, 10.48], [8.94, 8.02, 3.96], [2.57, 6.23, 9.0], [10.93, 5.66, 6.12], [4.72, 3.82, 0.9], [4.31, 3.4, 10.31], [14.25, 8.98, 6.32], [10.32, 9.47, 5.44], [1.13, 2.94, 3.99], [1.45, 10.33, 2.0], [13.63, 13.39, 11.96], [10.04, 2.57, 14.38], [10.66, 12.64, 1.12], [6.81, 6.2, 1.82], [12.68, 0.17, 10.15], [7.95, 12.0, 9.3], [9.99, 12.9, 13.47], [0.83, 13.41, 8.78], [4.26, 12.47, 9.3], [3.15, 14.23, 3.2], [11.26, 4.98, 2.39], [14.19, 13.29, 1.8], [2.57, 14.6, 11.73], [5.16, 2.12, 4.91]], "Se": [[4.55, 12.38, 3.89], [6.96, 13.41, 11.04], [4.89, 1.14, 2.68], [12.36, 14.28, 0.57], [9.38, 1.63, 10.7], [6.8, 3.8, 2.14], [5.47, 5.91, 14.52], [2.5, 12.05, 7.67], [0.54, 8.08, 2.23], [13.95, 1.64, 3.21], [3.76, 0.18, 9.62], [2.36, 12.18, 11.87], [11.15, 7.92, 12.94], [3.23, 4.94, 2.45], [10.48, 2.71, 2.08], [14.43, 11.24, 0.54], [9.58, 13.51, 8.27], [8.92, 5.73, 4.72], [13.65, 12.91, 7.37]], "Te": [[2.54, 8.86, 8.6], [1.29, 2.0, 6.44], [8.02, 0.92, 14.39], [4.21, 5.83, 6.88], [2.12, 7.27, 0.38], [10.05, 3.66, 7.69], [3.17, 12.98, 0.57], [11.27, 14.62, 5.04], [12.82, 12.16, 3.81], [9.39, 12.68, 4.69], [11.9, 11.45, 12.3], [6.99, 7.49, 7.47], [13.31, 8.29, 10.07], [11.48, 8.67, 0.64], [1.86, 3.84, 12.9], [1.03, 8.68, 12.86], [5.62, 3.5, 8.09], [4.19, 9.33, 13.55], [12.5, 8.17, 4.47], [7.57, 5.93, 10.28], [8.16, 11.06, 13.62], [0.79, 11.47, 4.34], [8.94, 4.89, 13.85], [14.58, 6.41, 11.68], [12.42, 2.2, 11.81], [4.86, 6.74, 3.56], [13.52, 5.06, 1.01], [1.34, 1.9, 0.12], [9.3, 2.18, 5.33], [5.62, 9.75, 11.14], [6.17, 2.37, 11.96], [13.41, 3.87, 9.86], [8.86, 9.43, 1.16], [3.52, 0.38, 6.05], [7.94, 8.38, 11.75], [14.5, 5.15, 4.8], [5.43, 9.73, 1.39], [13.91, 6.77, 7.82], [6.67, 8.92, 5.0], [8.69, 14.08, 2.13], [2.76, 8.35, 5.89], [10.37, 5.88, 10.1], [9.47, 8.94, 7.86], [1.35, 2.96, 10.29], [12.49, 10.62, 7.69], [4.55, 0.23, 13.52], [4.31, 5.96, 11.01], [6.08, 12.22, 7.41], [7.09, 0.65, 6.0]]}}, "density": {"method": "The volume that VASP's r²SCAN+rVV10 gave after the learned potential's quench.", "known_error": "It was about 4% under the measured density in 32 chalcogenide glasses and films.", "g_per_cm3": 5.24}, "thermal_conductivity": {"method": "Calculated by the harmonic theory of Allen and Feldman, in r²SCAN+rVV10 without spin, by our plane-wave PAW DFT code. That relaxed the cell's atoms again at its volume, to 0.003 eV/Å, and found its force constants by perturbation theory, at 300 eV and Γ. They were interpolated to 4×4×4 wavevectors, with the long-ranged forces of the Born charges. A mode's diffusivity sums its couplings to the others by the heat flux, and we gave that sum's delta function a Gaussian's standard deviation of 0.31 meV, which is four spacings of the lower half of the modes. The modes have Bose–Einstein statistics, and the structure is frozen at every temperature. Anharmonicity, the long free paths of sound waves, any electrons' heat and a film's interfaces are left out.", "known_error": "It usually reads low, and it failed its check on changes. For about 35 chalcogenide glasses and films at room temperature, it gave a median of about 0.75 of the measured value, and 0.6 to 1.15 for eight in ten. Most bulk selenides read about 0.7, as did Ge₂Sb₂Te₅, the best-measured film, while one laboratory's films and two Te-rich glasses mostly read high. It followed the changes among bulk Ge–Ga–Se glasses, but among like tellurides it did worse than assuming none. Other temperatures are unchecked, and many such glasses soften or crystallise below 600 K.", "cautions": ["Some of these results are doubtful; see the notes after them."], "at_300_k_w_per_m_k": 0.135, "along_x_y_and_z_at_300_k_w_per_m_k": [0.158, 0.119, 0.127], "by_temperature_w_per_m_k": {"100 K": 0.127, "150 K": 0.132, "200 K": 0.133, "250 K": 0.134, "300 K": 0.135, "400 K": 0.135, "500 K": 0.135, "600 K": 0.136}, "notes_on_the_results": {"cautions": ["In this cell, some interpolated modes away from Γ are imaginary, and are left out."]}}, "dielectric_response": {"method": "Perturbation theory in r²SCAN+rVV10 by our DFT code, on one shifted k-point, with the ions' part from the harmonic modes at Γ. One soft mode can dominate that part in a cell.", "known_error": "These weren't checked against measurements, and defect levels in a quenched cell's gap can inflate them. In 99 chalcogenide cells the electronic constant was a median 6% above that of a method in VASP, and the static one 9%. In this cell, the program warned that the k-points may be too few for this response.", "electronic_dielectric_constant": 15.0, "static_dielectric_constant": 27.1, "mean_born_charges_e": {"As": 1.53, "Se": -1.44, "Te": -0.38}}, "run_times": ["r²SCAN+rVV10 relaxation, perturbation theory with a field and Allen–Feldman sums in our DFT code (98 atoms): 1,219 s on 16 vCPUs (AMD EPYC)."]}